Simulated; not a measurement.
{"formula": "ZrGe2", "space_group": "Cmcm", "property": "Seebeck coefficient against doping and temperature", "of": {"carriers": "electrons"}, "method": {"name": "Boltzmann equation at a constant relaxation time, on r²SCAN's bands with spin–orbit coupling", "program": "The DFT code and BoltzTraP2 26.3.1", "known_error": "In our tests on six undoped semimetals at 300 K, it had the wrong sign in four, and missed the measured coefficients by 9 to 177 μV/K. In later tests with the DFT code on ScAs and WSi₂, whose bands overlap by over 1 eV, it had the right signs, and missed their small coefficients by up to 7 μV/K. Our only test on a doped crystal whose bands overlap by over 0.1 eV in r²SCAN was Cu₃SbSe₄, which is really a semiconductor, and there it missed measured coefficients by up to 340 μV/K."}, "notes": ["Each mass is that of one parabolic band with as many electrons and the same conductivity or Seebeck coefficient. Those are of the electrons alone, and count the undoped crystal's own among them.", "The values without an axis are for grains of all orientations side by side.", "While one sign of carrier conducts, the coefficient depends on how the relaxation time changes with energy, and not on its length. The second set of values has scattering in proportion to the density of states, which in doped crystals missed measurements by more, nearly always falling short, and sometimes had the wrong sign. Among undoped semimetals it had the measured sign in CoSi, NbP, NbAs, TaAs and ScAs, but on r²SCAN's bands not in Fe₂VAl.", "Doping only moves the Fermi level in the static crystal's bands, which is crude at 10²¹ per cm³. Phonon drag and polarons are left out, and whether the crystal can be so doped or so heated isn't calculated."], "caution": "Some of these results are doubtful; see the notes after them.", "values": {"seebeck_coefficient_microvolt_per_K": null}, "structure": {"cell": {"a": 3.815, "b": 15.235, "c": 3.77}, "sites": [["Zr", "4c", 0, 0.1062, 0.25], ["Ge", "4c", 0, 0.4425, 0.25], ["Ge", "4c", 0, 0.7496, 0.25]], "relaxed_in": "r²SCAN", "starting_structure": "a measured one from the Crystallography Open Database"}, "ground_state": {"method": "r²SCAN", "program": "dft", "energy_above_hull_meV_per_atom": 0, "magnetic_order": "none"}, "notes_on_the_results": {"notes": ["The interpolation misses further points by about 12 meV and puts a band edge 60 meV beyond every calculated level, which is more than our check allows. So the figures are only a guide, and aren't counted as this crystal's values.", "The undoped crystal's own electrons and holes change the coefficient by 10 μV/K or more up to 10²¹ per cm³ at 300 K, up to 10²¹ at 600 K and up to 10²¹ at 900 K, and the second set's often at heavier doping and lower temperature too. Those values hang on the overlap, and on giving electrons and holes the same relaxation time.", "The bands have an overlap of 0.78 eV, against an overlap of 0.93 eV without spin–orbit coupling. A narrow gap or an overlap can change much with the method, and these results with it.", "Within 0.3 eV of their bottom, the conduction bands have minima at a point near k = (0.01, 0.95, 0.46) (2 valleys), at a point near k = (0.08, 0, 0.23) (4 valleys, 0.10 eV higher), at the zone-boundary point k = (0.5, 0.5, 0) (2 valleys, 0.13 eV higher), at a point near k = (0.37, 1, 0.09) (4 valleys, 0.14 eV higher) and further off at other points. Here k is in the reciprocal axes of the conventional cell. Valleys with a barrier of under 15 meV between them count as one.", "BoltzTraP2 interpolated the bands from 817 k-points that symmetry leaves distinct, and misses further points in and around the overlap by about 12 meV.", "If the real crystal has a gap, even HSE06 may leave it too narrow or closed, since the structure was relaxed without one, which can move the bonds that set it.", "The undoped values hang on the overlap, and the coefficient above all on the assumption that electrons and holes have the same relaxation time. At 300, 600 and 900 K the two sets disagree even in its sign, so the bands alone don't settle it.", "The highest power factor is sought among the dopings of 10¹⁷ to 10²¹ per cm³ that give the coefficient the carriers' own sign, and leave the Fermi level within 0.5 eV of the overlap. At 300, 600 and 900 K it is still rising at one of those limits. At 300, 600 and 900 K its coefficient is under 100 μV/K in size, so the carriers' own conduction of heat would leave a poor thermoelectric."]}, "run_times": {"this_property": ["r²SCAN+SOC single point with band energies, 4 runs (6 atoms, 448 k-points): from 13 s (bands at 79 k-points) to 22 s (bands at 287 k-points) on 16 vCPUs (AMD EPYC), summing to 73 s.", "BoltzTraP2, band interpolation and Boltzmann transport (6 atoms, 8 bands, 817 irreducible k-points): 51 s on 4 vCPUs (AMD EPYC).", "BoltzTraP2, band interpolation and search for valleys (6 atoms, 8 bands, 817 irreducible k-points): 43 s on 4 vCPUs (AMD EPYC).", "Together these used 26 vCPU-minutes."]}}